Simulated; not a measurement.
{"material": "amorphous SiO₂/largely crystalline HfO₂ with an oxide layer of 50% Ba and 50% Li", "family": "dipole layers between amorphous silica and largely crystalline hafnia", "design": {"dopant": "Li", "codopant": "Ba", "share": 50}, "added_cations_1e14_per_cm2": {"Ba": 3.63, "Li": 3.63}, "method": "Learned potentials made this structure. NEP89 quenched the two films, and PET-MAD relaxed them, and then, with every mass set to 25 u, melted the middle of the stack at 5000 K, held it at 3200 K for 4.5 ps, cooled it to 1400 K in 9 ps and then to 100 K, and relaxed it. r²SCAN at 500 eV (PAW, Γ point, dipole correction) then relaxed it for up to 12 steps, towards 0.12 eV/Å. Atoms tagged 0 stayed where the potentials put them, and those tagged 2 moved as one body. The undoped stacks' and crystalline oxides' values were calculated beforehand in the DFT code, with the same PAW files. A threshold shift is the vacuum step of a blank, which is the same stack with a layer of HfO₂, less this stack's.", "check_against_measurements": "This method missed its check: for six elements, differences between mean shifts were 0.32 V off, where 0.25 was allowed and predicting no change gives 0.44. That supports a large change's direction, and not its size. The other quantities are unchecked. No measured shift was compared for Ba. No measured shift was compared for Li.", "limits": "There is no silicon channel, gate metal or fixed charge, and the layer was put at the interface by hand. The potentials have no explicit long-range electrostatics. PET-MAD's energies favour large dipoles more than r²SCAN's do, so it probably exaggerates differences between layers. The slab's free faces can set its gap. The melt's height is fixed by an assumed volume for each oxide, which the added thickness mostly repeats.", "note": "This is one small glass. Its step scatters from glass to glass by 0.6 to 1.2 V, depending on the layer, so only the mean of many is a prediction. A state's shares are as the DFT code divides it among the atoms, and another division would give other shares.", "zero_of_the_shifts": "The blank only adds HfO₂ to HfO₂, which should shift nothing, yet its vacuum step lies 0.26 ± 0.05 V from that of the stack with no layer, for an unknown cause. So the zero of these shifts is unsure by about that much, and those from the blank were mostly more negative than the measured ones.", "threshold_shift_of_all_cells_V": {"mean": -1.158, "standard_error": 0.077, "cells": 126, "mean_from_the_stack_with_no_layer": -0.893}, "r2SCAN": {"vacuum_step_hafnia_less_silica_eV": -0.332, "slab_gap_eV": 4.131, "highest_filled_state_shares": {"Si": 0.02, "O": 0.94, "Hf": 0.03, "Li": 0.01, "Ba": 0.01}, "lowest_empty_state_shares": {"Si": 0.02, "O": 0.4, "Hf": 0.58, "Li": 0.0, "Ba": 0.0}, "threshold_shift_V": -0.289, "largest_force_left_eV_per_angstrom": 0.114, "dopants": {"Ba": {"effective_coordination_number": 5.4, "oxygen_bond_angstrom": 2.691, "share_of_its_oxygens_on_Si": 0.86, "share_of_its_oxygens_on_Hf": 0.41}, "Li": {"effective_coordination_number": 3.73, "oxygen_bond_angstrom": 1.957, "share_of_its_oxygens_on_Si": 0.54, "share_of_its_oxygens_on_Hf": 0.62}}, "Si_O_Si_bridges": 39, "oxygens_on_one_Si": 18, "O_O_bonds": 0}, "structure_from_the_learned_potentials": {"cell_angstrom": [10.5, 10.5, 29.0], "elements": "Si O O Si Si O O O O Si O O O Si O Si O Si O O O O Si O Si Si Si Si O O Si O O O Si Si Si Si O O O O Si O O O Si O O O O O O O O Si O O O O O O O O O Si O Si O Si O Si O O O Hf O O Hf O Hf Hf Hf O O Hf Hf O Hf O O O Hf O Hf O O O O O Hf Hf O O Hf O Hf O O O O O O Hf Hf O O Hf O O O O O Hf O Hf O O O Hf O Hf O O O Hf Hf O O Hf O O O O Li Li Li Ba Ba O O Ba Ba Li O O O O", "tags": "01111010111010101101110001110011001101001000010100111111110111100010000121221121212121122221121111212221221111211112212212112222221221121211212111111111111111", "positions_angstrom": [[6.169, 8.598, 8.681], [9.559, 7.231, 12.914], [9.839, 3.075, 10.063], [0.094, 8.094, 12.002], [0.136, 7.364, 16.627], [3.147, 6.063, 6.922], [2.923, 5.143, 11.064], [7.966, 6.501, 6.179], [5.574, 8.234, 10.169], [1.657, 3.239, 13.914], [6.331, 7.638, 12.813], [3.481, 0.656, 8.342], [4.942, 4.61, 9.498], [1.668, 5.991, 7.612], [0.365, 3.144, 14.98], [1.436, 3.488, 6.313], [7.592, 0.759, 15.397], [8.049, 0.681, 11.527], [7.749, 8.847, 8.873], [6.944, 1.922, 11.563], [4.966, 0.933, 10.384], [10.033, 8.393, 10.451], [9.06, 3.06, 6.659], [9.16, 4.525, 7.303], [2.323, 1.757, 8.529], [10.285, 3.784, 11.52], [4.312, 1.597, 14.621], [1.673, 6.045, 10.615], [2.502, 4.258, 5.3], [5.231, 5.897, 5.522], [8.786, 7.844, 9.618], [4.95, 1.172, 13.155], [0.892, 1.212, 9.051], [1.892, 6.64, 9.092], [6.678, 8.236, 11.4], [0.478, 3.355, 16.611], [6.396, 6.218, 6.666], [8.829, 0.227, 14.473], [6.425, 4.864, 7.603], [9.197, 1.808, 7.692], [4.469, 7.732, 17.451], [5.918, 7.503, 7.522], [6.14, 3.351, 7.026], [2.119, 2.193, 6.977], [5.834, 2.175, 8.096], [2.851, 2.89, 9.578], [3.899, 4.96, 5.949], [1.22, 7.9, 15.542], [10.445, 3.09, 5.718], [4.702, 3.563, 6.277], [10.315, 0.38, 15.009], [4.575, 3.211, 11.63], [0.358, 5.146, 10.822], [0.886, 2.902, 12.438], [8.957, 4.067, 12.331], [5.307, 1.781, 11.71], [2.69, 1.959, 14.339], [8.954, 0.758, 10.172], [7.493, 2.953, 6.144], [1.527, 7.248, 11.688], [7.294, 9.756, 11.521], [0.627, 9.399, 12.719], [0.014, 8.616, 17.771], [9.209, 6.753, 8.51], [0.376, 6.528, 6.692], [5.028, 0.92, 8.76], [8.842, 0.952, 12.937], [9.854, 1.72, 9.174], [5.696, 10.062, 8.26], [9.309, 6.097, 7.062], [1.32, 4.409, 7.673], [3.818, 3.977, 10.359], [7.37, 10.142, 21.882], [5.658, 0.911, 20.304], [2.116, 2.406, 23.648], [5.621, 3.778, 22.173], [9.242, 6.961, 15.883], [0.656, 6.269, 17.734], [3.872, 6.361, 23.276], [1.781, 3.828, 19.919], [2.12, 3.776, 22.175], [7.904, 7.364, 14.294], [9.12, 9.028, 22.175], [6.407, 1.449, 17.72], [5.623, 5.216, 23.699], [7.3, 1.674, 19.613], [3.829, 8.234, 19.262], [7.369, 7.616, 21.691], [0.372, 6.363, 23.276], [0.367, 7.615, 21.691], [9.12, 7.657, 23.648], [5.645, 8.521, 20.1], [7.553, 7.996, 19.543], [5.622, 10.466, 23.698], [2.718, 4.784, 18.399], [1.91, 8.85, 20.043], [7.02, 4.484, 16.909], [9.243, 1.021, 19.404], [2.117, 7.656, 23.65], [0.71, 2.018, 17.509], [2.119, 9.027, 22.177], [7.372, 6.363, 23.275], [3.865, 7.615, 21.692], [6.554, 8.296, 15.781], [0.37, 1.113, 23.273], [0.37, 10.14, 21.885], [0.313, 2.35, 19.517], [6.673, 3.575, 19.245], [9.588, 3.962, 17.204], [4.462, 5.078, 17.308], [0.366, 2.364, 21.689], [1.828, 4.201, 16.775], [9.188, 3.622, 20.017], [6.311, 10.153, 16.563], [8.297, 4.796, 18.569], [9.12, 10.466, 23.699], [3.864, 2.364, 21.689], [5.913, 6.461, 16.695], [0.372, 4.892, 21.886], [2.121, 10.465, 23.699], [1.764, 1.035, 19.881], [5.618, 2.408, 23.644], [2.578, 6.545, 19.343], [5.509, 3.262, 17.338], [2.123, 5.215, 23.7], [3.871, 1.114, 23.273], [9.117, 2.408, 23.644], [3.87, 4.891, 21.885], [5.618, 7.657, 23.647], [9.12, 3.778, 22.173], [4.492, 0.29, 15.592], [7.371, 1.114, 23.272], [3.87, 10.14, 21.885], [9.339, 8.885, 20.088], [8.537, 9.204, 14.206], [5.62, 9.028, 22.174], [3.768, 1.231, 19.731], [7.366, 2.367, 21.688], [5.122, 2.794, 15.363], [0.464, 7.397, 19.47], [9.121, 5.216, 23.699], [9.119, 6.409, 19.54], [7.371, 4.893, 21.883], [7.385, 9.464, 18.155], [0.482, 10.165, 20.043], [0.012, 8.889, 14.395], [0.46, 0.669, 13.054], [8.01, 3.579, 14.666], [3.044, 6.87, 13.975], [3.809, 10.151, 18.54], [6.62, 5.895, 14.855], [7.237, 4.596, 10.371], [1.926, 10.371, 16.545], [9.199, 9.947, 18.315], [6.943, 6.479, 18.397], [7.792, 7.165, 10.732], [2.382, 4.62, 13.899], [3.896, 2.869, 18.574]]}, "structure_after_r2SCAN": {"cell_angstrom": [10.5, 10.5, 29.0], "elements": "Si O O Si Si O O O O Si O O O Si O Si O Si O O O O Si O Si Si Si Si O O Si O O O Si Si Si Si O O O O Si O O O Si O O O O O O O O Si O O O O O O O O O Si O Si O Si O Si O O O Hf O O Hf O Hf Hf Hf O O Hf Hf O Hf O O O Hf O Hf O O O O O Hf Hf O O Hf O Hf O O O O O O Hf Hf O O Hf O O O O O Hf O Hf O O O Hf O Hf O O O Hf Hf O O Hf O O O O Li Li Li Ba Ba O O Ba Ba Li O O O O", "tags": "01111010111010101101110001110011001101001000010100111111110111100010000121221121212121122221121111212221221111211112212212112222221221121211212111111111111111", "positions_angstrom": [[6.169, 8.598, 8.681], [9.636, 7.242, 12.812], [9.822, 3.117, 9.983], [0.157, 8.141, 11.927], [0.263, 7.358, 16.419], [3.147, 6.063, 6.922], [2.998, 5.194, 11.019], [7.966, 6.501, 6.179], [5.562, 8.229, 10.154], [1.661, 3.247, 13.742], [6.292, 7.714, 12.785], [3.481, 0.656, 8.342], [4.973, 4.53, 9.46], [1.668, 5.991, 7.612], [0.341, 3.109, 14.758], [1.436, 3.488, 6.313], [7.514, 0.692, 15.273], [8.035, 0.724, 11.494], [7.749, 8.847, 8.873], [6.951, 1.987, 11.489], [4.957, 0.942, 10.371], [10.077, 8.414, 10.376], [9.06, 3.06, 6.659], [9.16, 4.525, 7.303], [2.323, 1.757, 8.529], [10.302, 3.794, 11.441], [4.303, 1.619, 14.508], [1.715, 6.061, 10.61], [2.502, 4.258, 5.3], [5.231, 5.897, 5.522], [8.797, 7.858, 9.613], [4.994, 1.145, 13.086], [0.892, 1.212, 9.051], [1.892, 6.64, 9.092], [6.668, 8.289, 11.378], [0.477, 3.375, 16.377], [6.396, 6.218, 6.666], [8.786, 0.205, 14.388], [6.425, 4.864, 7.603], [9.197, 1.808, 7.692], [4.583, 7.916, 17.224], [5.918, 7.503, 7.522], [6.14, 3.351, 7.026], [2.119, 2.193, 6.977], [5.834, 2.175, 8.096], [2.834, 2.899, 9.576], [3.899, 4.96, 5.949], [1.325, 7.895, 15.325], [10.445, 3.09, 5.718], [4.702, 3.563, 6.277], [10.264, 0.341, 14.957], [4.555, 3.22, 11.637], [0.41, 5.151, 10.787], [0.901, 2.858, 12.274], [8.974, 4.085, 12.25], [5.322, 1.808, 11.67], [2.697, 1.98, 14.175], [8.963, 0.765, 10.159], [7.493, 2.953, 6.144], [1.586, 7.29, 11.647], [7.248, 9.821, 11.458], [0.642, 9.482, 12.598], [0.108, 8.605, 17.549], [9.209, 6.753, 8.51], [0.376, 6.528, 6.692], [5.028, 0.92, 8.76], [8.826, 1.016, 12.891], [9.854, 1.72, 9.174], [5.696, 10.062, 8.26], [9.309, 6.097, 7.062], [1.32, 4.409, 7.673], [3.829, 3.969, 10.343], [7.445, 10.27, 21.634], [5.716, 1.013, 20.114], [2.191, 2.535, 23.399], [5.695, 3.906, 21.924], [9.339, 6.953, 15.737], [0.867, 6.278, 17.52], [3.947, 6.49, 23.027], [1.788, 3.974, 19.64], [2.194, 3.905, 21.926], [7.978, 7.369, 14.186], [9.194, 9.157, 21.927], [6.412, 1.54, 17.516], [5.697, 5.345, 23.45], [7.347, 1.745, 19.393], [3.916, 8.352, 19.057], [7.443, 7.745, 21.442], [0.447, 6.492, 23.027], [0.442, 7.744, 21.442], [9.194, 7.786, 23.4], [5.727, 8.623, 19.869], [7.64, 8.069, 19.327], [5.696, 10.595, 23.449], [2.668, 4.943, 18.105], [1.981, 8.984, 19.781], [7.032, 4.564, 16.724], [9.307, 1.102, 19.215], [2.192, 7.785, 23.402], [0.679, 2.049, 17.284], [2.194, 9.156, 21.928], [7.446, 6.491, 23.026], [3.939, 7.744, 21.443], [6.699, 8.33, 15.664], [0.445, 1.242, 23.024], [0.444, 10.269, 21.636], [0.361, 2.451, 19.286], [6.685, 3.656, 19.054], [9.61, 4.042, 16.96], [4.448, 5.202, 17.056], [0.441, 2.493, 21.44], [1.849, 4.182, 16.49], [9.23, 3.717, 19.773], [6.224, 10.14, 16.489], [8.326, 4.877, 18.347], [9.194, 10.595, 23.45], [3.938, 2.493, 21.441], [5.957, 6.522, 16.517], [0.446, 5.021, 21.637], [2.195, 10.594, 23.451], [1.829, 1.14, 19.624], [5.692, 2.536, 23.395], [2.685, 6.672, 19.138], [5.507, 3.353, 17.178], [2.197, 5.343, 23.452], [3.945, 1.242, 23.025], [9.192, 2.536, 23.396], [3.945, 5.02, 21.636], [5.692, 7.786, 23.398], [9.195, 3.907, 21.924], [4.443, 0.317, 15.475], [7.445, 1.243, 23.023], [3.944, 10.269, 21.637], [9.428, 8.967, 19.842], [8.548, 9.212, 13.962], [5.694, 9.157, 21.926], [3.828, 1.356, 19.519], [7.44, 2.496, 21.44], [5.1, 2.838, 15.212], [0.573, 7.479, 19.268], [9.196, 5.345, 23.45], [9.225, 6.494, 19.242], [7.446, 5.022, 21.634], [7.444, 9.581, 18.008], [0.52, 10.276, 19.799], [0.064, 8.938, 14.276], [0.446, 0.731, 12.999], [7.987, 3.533, 14.538], [3.245, 6.833, 13.82], [3.946, 10.274, 18.323], [6.632, 5.929, 14.668], [7.287, 4.64, 10.304], [1.936, 10.405, 16.437], [9.27, 10.016, 18.09], [6.958, 6.536, 18.242], [7.803, 7.214, 10.744], [2.332, 4.648, 13.69], [3.892, 2.98, 18.356]]}, "run_times": ["melt and quench of 2 cells with the learned potential PET-MAD, 64 runs (158 atoms): 1,966 to 4,964 s each on 4 vCPUs (AMD EPYC, Intel Xeon).", "r²SCAN relaxation, 126 runs (158 atoms): 101 to 1,729 s each on 16 vCPUs (AMD EPYC, Intel Xeon).", "HSE06 single point, 4 runs (158 atoms): 410 to 620 s each on 16 vCPUs (AMD EPYC)."]}